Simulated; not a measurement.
{"formula": "Nb4CoNi", "space_group": "I422", "property": "optical response and colour of a metal", "method": {"name": "r²SCAN", "program": "dft", "known_error": "In our tests on 21 metals, its reflectance near 633 nm missed the measured one by 4 percentage points in the median, but by 19 to 28 in copper, TiN and AuAl₂, and in an earlier test by 38 in VN."}, "notes": ["The spectrum is that of independent particles, without local fields or spin–orbit coupling. The free electrons' damping isn't calculated, but taken as 0.1 eV. The transitions between bands are smeared by 0.1 eV, and their lifetimes, which would smooth peaks and dips, are left out.", "A reflectance is a flat surface's at normal incidence, and the colour is that of its mirror reflection in daylight. They and ε are means over polarisations. The film is free-standing and has that mean ε, and the sunlight is AM1.5G. The sphere is far smaller than the wavelength, and a value for a range is a mean over photon energy.", "The lowest plasmon is taken as the first energy at which ε₁ rises through zero with an ε₂ under 2, or under 5 if that zero is sharp. The strongest peak of energy loss can lie far higher. Over 8 eV ε₁ often grazes zero, so the plasmon can be many eV wide, and another zero could have counted. Its energy hasn't been tested against measurement."], "values": {"unscreened_plasma_energy_of_free_electrons_eV": 3.5, "polarisation_of_plasmon_and_onset": "none, as they are those of the mean ε", "lowest_plasmon_eV": 10.03, "interband_onset_eV": null, "reflectance_percent": {"450 nm": 58, "550 nm": 60, "633 nm": 64, "650 nm": 64}, "permittivity_at_633_nm": {"ε1": -6.3, "ε2": 29}, "interband_ε2": {"0.5 eV": 108, "0.75 eV": 74, "1 eV": 63, "1.25 eV": 47, "1.5 eV": 44, "2 eV": 29, "3 eV": 20, "5 eV": 12}, "plasmonic_quality_−ε1/ε2_at_633_nm": 0.21, "colour_CIELAB": {"L*": 82, "a*": 1, "b*": 2, "C*": 3}, "sunlight_absorbed_by_an_opaque_piece_percent": 35, "daylight_through_a_10_nm_film_percent": 16, "width_of_hyperbolic_range_eV": 0.0, "absorption_of_a_small_sphere_in_water_um2_per_um3": {"400 to 700 nm": 11, "700 to 1350 nm": 3.2}, "mean_interband_ε2_from_800_to_2500_nm": 63}, "structure": {"cell": {"a": 6.141, "c": 4.926}, "sites": [["Nb", "8j", 0.1591, 0.6591, 0.25], ["Co", "2a", 0, 0, 0], ["Ni", "2b", 0, 0, 0.5]], "relaxed_in": "r²SCAN", "starting_structure": "a guess, made by putting other elements into another crystal's structure, and relaxing or resizing it with learned potentials"}, "ground_state": {"method": "r²SCAN", "program": "dft", "energy_above_hull_meV_per_atom": 0, "magnetic_order": "none"}, "notes_on_the_results": {"notes": ["The free electrons' plasma energy is 3.50 eV (3.5 across c and 3.6 along c). With the transitions between bands, the lowest plasmon lies at 10.03 eV, where the mean ε₁ rises through zero and ε₂, with the free electrons' part, is 1.8.", "The mean ε₂ of the transitions between bands is already over 1 at 0.3 eV, the lowest energy that is looked at, so no onset is given. A clear window, in which it stays under 1 just above the plasmon, is looked for only where the plasmon lies under 5 eV.", "At 633 nm, depending on the polarisation, it reflects 63% across c and 65% along c, a contrast of 3 points by the unrounded values.", "The absorption of a small sphere of it in water has no strong, clear peak between 0.5 and 5 eV, but rises to 42 μm² per μm³ by 5 eV. The sphere's plasmon needs ε₁ near −3.5 and a small ε₂.", "From 1.11 eV to 1.45 eV, ε₁ is negative for one polarisation and positive for another, and that is the widest of several such stretches. But to count as hyperbolic it has to be larger in size than ε₂ in both, and no such range is 0.05 eV wide. Within that stretch it comes nearest at 1.36 eV, where ε is −6.4 + 43i across c and 5.2 + 50i along c."]}, "run_times": {"this_property": ["r²SCAN single point with independent-particle optics (6 atoms, 9×9×9 k-mesh, 104 bands, k·p interpolation between the k-points): 80 s on 4 vCPUs (AMD EPYC)."]}}